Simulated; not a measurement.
{"formula": "CrAt2", "space_group": "C2/m", "property": "effective masses", "method": {"name": "r²SCAN+rVV10 without spin–orbit coupling or phonons, as the bare bands' conductivity masses, averaged over each edge's carriers at 300 K", "program": "The DFT code and BoltzTraP2 26.3.1", "known_error": "We have no test on magnets, whose masses depend strongly on the functional."}, "notes": ["The layers lie in the ab plane.", "A carrier's mass is the harmonic mean over directions.", "The distance to the next band is the least at one k-point, among the states within 0.1 eV of the edge.", "Spin–orbit coupling on its heavy atoms can change the masses markedly.", "The moments are held in their order, which a real crystal may have lost at 300 K. Another order, even of nearly the same energy, can halve or double a heavy mass.", "The remaining notes are on the crystal's structure and ground state.", "Nearly all the compounds of At from which the hull is built are copies of like elements' compounds, so a missing competing phase is likelier than usual.", "Without a U, the gap in r²SCAN+rVV10 of a compound with moments on an open d shell can be several times too narrow.", "With spin–orbit coupling a gap in r²SCAN+rVV10 is usually too narrow, so it needn't be nearer the real one than the gap without.", "r²SCAN+rVV10 can choose the wrong magnetic order, or give one to a crystal that really has none."], "caution": "Some of these results are doubtful; see the notes after them.", "values": {"electron_mass_mₑ": 0.94, "electron_masses_by_direction_mₑ": {"along b": 0.73, "at 6° from [101]": 0.93, "at 6° from [10−1]": 1.4}, "electron_mass_within_layers_mₑ": 0.89, "electron_density_of_states_mass_mₑ": 2.2, "effective_density_of_conduction_states_at_300_K_per_cm3": 8.2e+19, "distance_to_the_next_conduction_band_of_its_spin_eV": 2.06, "hole_mass_mₑ": 2.2, "hole_masses_by_direction_mₑ": {"at 8° from [10−1]": 1.2, "at 8° from [101]": 3.6, "along b": 4.6}, "hole_mass_within_layers_mₑ": 2.4, "hole_density_of_states_mass_mₑ": 5.2, "effective_density_of_valence_states_at_300_K_per_cm3": 3e+20, "distance_to_the_next_valence_band_of_its_spin_eV": 0.56}, "structure": {"cell": {"a": 7.675, "b": 4.051, "c": 7.661, "beta": 114.7}, "sites": [["Cr", "2a", 0, 0, 0], ["At", "4i", 0.2651, 0, 0.7532]], "relaxed_in": "r²SCAN+rVV10", "starting_structure": "a guess, made by putting other elements into another crystal's structure, with its cell estimated from like compounds, by learned potentials and a fit to DFT's volumes"}, "ground_state": {"method": "r²SCAN+rVV10", "program": "dft", "energy_above_hull_meV_per_atom": 9, "magnetic_order": "antiferromagnetic"}, "notes_on_the_results": {"notes": ["The gap of these bands, 0.59 eV, is well under HSE06's, 1.93, but HSE06 can overstate the gaps of such compounds, so either may be the nearer.", "The real crystal may be a metal, without these band edges.", "The magnetic cell is twice as large as the crystal's primitive cell. That folds the bands, so the next band can be the same one, brought from another wavevector.", "The remaining notes are on the crystal's structure and ground state.", "r²SCAN puts the magnetic metals Cr, Fe and Co too low in energy beside many of their compounds, so one that has been made can seem unstable, most of all where that element is among its competing phases. Spin–orbit coupling, left out unless a result names it, is strong in At. In our r²SCAN tests it raised four astatides' formation energies by 0.2 eV per At atom, lowered KAtF₄'s by as much, and narrowed the astatides' gaps by up to 0.9 eV."]}, "run_times": {"this_property": ["r²SCAN+rVV10 single point with band energies, 5 runs (6 atoms, 200 k-points, spin-polarised): from 22 s (bands at 289 k-points) to 65 s (bands at 320 k-points) on 16 vCPUs, summing to 3.3 min.", "BoltzTraP2, band interpolation and Boltzmann transport (6 atoms, 4 bands, 582 irreducible k-points): 5 s on 4 vCPUs (Intel Xeon).", "Together these used 53 vCPU-minutes."]}}